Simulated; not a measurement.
{"formula": "CsPd2F6", "space_group": "Fd-3m", "property": "relaxed structure and formation energy", "method": {"name": "r²SCAN", "program": "dft", "known_error": "On oxides and halides in our tests, it missed measured formation enthalpies by 0.07 eV per atom and volumes by 1% on average. Its competing phases and elements may have used any of our builds. Put on one zero, their energies agreed within 0.13 meV per atom in nine of ten, but about one magnetic run in fifty ended in another state."}, "notes": ["A learned potential took the relaxation's first steps, and DFT finished it. No distortion of lower symmetry was looked for, except any that an order of spins or orbitals brings, so the crystal may be unstable against one.", "The hull is built from a list of measured and predicted phases of these elements, in the same method. Most of those were relaxed by a learned potential and then loosely by DFT, which in a few left the potential's cell as it was.", "In our tests the cohesive energies of 22 transition metals missed by 0.4 eV per atom on average, and a compound carries its elements' errors in proportion.", "The states at the Fermi level are averaged over about 0.1 eV.", "The formation energy is relative to bcc Cs, fcc Pd (ferromagnetic in r²SCAN, unlike the real metal; the moments lower that metal by about 10 meV per Pd atom) and F₂ molecules.", "Without a U, r²SCAN can turn an insulating oxide or halide with moments into a metal.", "r²SCAN can give a metal moments that are too large, or that the real one lacks, and can choose the wrong order."], "values": {"formation_energy_eV_per_atom": -1.855, "energy_above_hull_meV_per_atom": 30, "cohesive_energy_eV_per_atom": 3.43, "band_gap_eV": 0.0, "states_at_fermi_level_per_eV_per_atom": 0.17, "unenhanced_sommerfeld_coefficient_mJ_per_K2_per_mol_of_atoms": 0.41, "density_g_per_cm3": 4.87, "volume_Å3_per_atom": 17.41, "magnetic_order": "ferromagnetic", "kind_of_order_is_decided_in_this_method": true, "net_moment_μB_per_formula_unit": 3.0, "dimensions_of_bonding": 3, "is_polar": false, "nearest_neighbours_Å": {"Pd–F": 2.08, "Cs–F": 3.22}, "neighbours": {"Cs": "6 F at 3.22 Å [CsF₆ octahedron; 12 more F at 3.85 Å]", "Pd": "6 F at 2.08 Å [PdF₆ octahedron, angles 85 to 95°]", "F": "2 Pd at 2.08 Å (133° apart) and 1 Cs at 3.22 Å"}, "shortest_distances_of_other_pairs_Å": {"Pd–Pd": 3.81}, "lowest_mixture_of_other_formulas": [{"formula": "PdF2", "space_group": "Pa-3", "share_of_atoms": 0.5, "formation_energy_eV_per_atom": -1.412, "structure_is_from": "the Materials Project"}, {"formula": "Cs2PdF6", "space_group": "Fm-3m", "share_of_atoms": 0.5, "formation_energy_eV_per_atom": -2.358, "structure_is_from": "the Materials Project"}], "energy_above_that_mixture_meV_per_atom": 30}, "structure": {"origin_choice": 2, "cell": {"a": 10.783}, "sites": [["Cs", "8a", 0.125, 0.125, 0.125], ["Pd", "16d", 0.5, 0.5, 0.5], ["F", "48f", 0.4234, 0.125, 0.125]], "relaxed_in": "r²SCAN", "before_relaxation": {"source": "a guess, made by putting other elements into another crystal's structure, and relaxing or resizing it with learned potentials", "space_group": "Imma", "cell": {"a": 7.612, "b": 7.864, "c": 10.782}, "sites": [["Cs", "4e", 0, 0.25, 0.618], ["Pd", "4a", 0, 0, 0], ["Pd", "4c", 0.25, 0.25, 0.25], ["F", "4e", 0, 0.25, 0.3207], ["F", "4e", 0, 0.25, 0.9356], ["F", "16j", 0.1943, 0.0568, 0.1245]]}}, "notes_on_the_results": {"notes": ["The crystal's relaxation began in space group Imma with 18 atoms in the primitive cell, and ended within 0.03 Å of the higher symmetry of space group Fd-3m.", "Through its 6 F, Pd shares corners with 6 Pd (Pd–F–Pd 133°). That count leaves out Cs.", "The PdF₂ in the mixture lies 2 meV per atom below its usual form, which is in space group P4_2/mnm (COD 2310524).", "No other structure of this formula was found to lie lower.", "Its electrons could fill whole bands, but these overlap the next by at least 0.74 eV."]}, "run_times": {"relaxation_and_ground_state": ["The learned potential PET-MAD, first guess at the structure, which DFT may not use (18 atoms): 10 s on 4 vCPUs (AMD EPYC).", "r²SCAN single point, 2 runs (18 atoms): 22 s (108 k-points, light settings) and 27 s (3×3×3 k-mesh, spin-polarised) on 4 vCPUs (Intel Xeon).", "r²SCAN single point, 7 runs (spin-polarised): from 8 s (18 atoms, 108 k-points, light settings) to 43 s (36 atoms, 18 k-points) on 16 vCPUs (Intel Xeon), summing to 2.5 min.", "r²SCAN relaxation, 7 runs (spin-polarised): from 22 s (18 atoms, 5×5×5 k-mesh, 4 steps) to 7.0 min (36 atoms, 64 k-points, 19 steps) on 16 vCPUs (Intel Xeon), summing to 18 min.", "r²SCAN single point with band energies, 2 runs (18 atoms, 384 k-points, spin-polarised): 35 s (bands at 4 k-points) and 78 s (bands at 153 k-points) on 16 vCPUs (Intel Xeon).", "Together these used 6.1 vCPU-hours."]}}